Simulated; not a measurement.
{"formula": "ZnSb2F8", "space_group": "C2/m", "property": "lattice thermal conductivity", "of": {"temperature_K": 300}, "method": {"name": "harmonic phonons by finite displacements in r²SCAN+rVV10", "program": "Our DFT code for the forces and phonopy 4.13 for the interpolation, with our own scripts for the force constants and sums", "known_error": "In our tests of r²SCAN, 11 of 136 crystals with a measured structure had an imaginary mode, and in 7 crystals whose lowest mode was at 20i to 73i cm⁻¹, VASP's lay within 9 cm⁻¹ of it."}, "notes": ["Wavevectors q are in the reciprocal axes of the conventional cell.", "The values leave out spin–orbit coupling.", "The remaining notes are on the crystal's structure and ground state.", "The gap of a halide in r²SCAN+rVV10 is typically 25 to 35% too narrow, by our tests."], "caution": "Some of these results are doubtful; see the notes after them.", "structure": {"cell": {"a": 9.212, "b": 6.92, "c": 5.092, "beta": 107.15}, "sites": [["Zn", "2a", 0, 0, 0], ["Sb", "4i", 0.337, 0, 0.688], ["F", "4i", 0.1293, 0, 0.7305], ["F", "4i", 0.3919, 0, 0.0964], ["F", "8j", 0.142, 0.1985, 0.229]], "relaxed_in": "r²SCAN+rVV10", "starting_structure": "a calculated one from the Alexandria database"}, "values": {"conductivity_W_per_m_K": null}, "ground_state": {"method": "r²SCAN+rVV10", "program": "our DFT code", "energy_above_hull_meV_per_atom": 24, "magnetic_order": "none"}, "notes_on_the_results": {"notes": ["No conductivity was calculated, since the Boltzmann equation needs every phonon to be real.", "There are imaginary modes at 1 of the 6 wavevectors that were calculated. The lowest calculated mode is 23i cm⁻¹ at q = (0, 0, 1/2). It has 100% of its kinetic energy on F. F moves furthest. So the crystal would probably distort at 0 K, unless zero-point motion prevents it. Heat can make such a structure stable, which harmonic phonons can't show."]}, "run_times": {"this_property": ["Our DFT code, r²SCAN+rVV10 single point, 23 runs (11 atoms, 64 k-points): 10 to 17 s each on 4 vCPUs (AMD EPYC), summing to 4.8 min.", "Our DFT code, r²SCAN+rVV10 single point, 69 runs (22 atoms, 32 k-points): 6 to 12 s each on 16 vCPUs (AMD EPYC), summing to 10 min.", "Our DFT code, r²SCAN DFPT permittivity and Born charges with their ground state (11 atoms, 60 k-points, further k-points of its own for the field's response): 11 s on 16 vCPUs (AMD EPYC).", "phonopy, phonon spectrum and thermal properties from given force constants (11 atoms): 4 s on 4 vCPUs (AMD EPYC).", "phonopy, phonon density of states from given force constants (11 atoms): 3 s on 4 vCPUs (AMD EPYC).", "Together these used 3.1 vCPU-hours."]}}